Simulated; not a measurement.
{"formula": "Ti3PtN", "space_group": "Cmcm", "property": "Bader charges", "method": {"name": "r²SCAN, with Bader's analysis of the density", "program": "our DFT code", "known_error": "In our tests on over 100 crystals, our DFT code's and VASP's mean charges of an element differed by 0.01 e in the median, and by about 0.3 e at most, in perchlorates, where our DFT code's match a calculation with all the electrons."}, "notes": ["Sites are numbered by element in the order of the structure's list, and are given only where an element's atoms differ by 0.05 e or more.", "A Bader charge is not an oxidation state: in a salt it's usually smaller, and in an alloy it also counts how the atoms share the space.", "Our own script averages the atoms' charges, and gives any maximum of the density on a bond between two like atoms of a non-metal or metalloid to those atoms.", "Electrons between the atoms, as in an electride, count as an atom's unless the density has a maximum there.", "The values leave out spin–orbit coupling."], "values": {"mean_charges_e": {"Ti": 1.4, "Pt": -2.26, "N": -1.92}, "charges_of_unlike_sites_e": {"Ti1": 1.22, "Ti2": 1.48}, "mean_basin_volumes_Å3": {"Ti": 10.3, "Pt": 26.0, "N": 11.6}}, "structure": {"cell": {"a": 3.05, "b": 10.85, "c": 8.263}, "sites": [["Ti", "4c", 0, 0.0445, 0.25], ["Ti", "8f", 0, 0.375, 0.0503], ["Pt", "4c", 0, 0.747, 0.25], ["N", "4a", 0, 0, 0]], "relaxed_in": "r²SCAN", "starting_structure": "a calculated one from the Alexandria database"}, "ground_state": {"method": "r²SCAN", "program": "our DFT code", "energy_above_hull_meV_per_atom": 39, "magnetic_order": "none"}, "notes_on_the_results": {"notes": ["The remaining notes are on the crystal's structure and ground state.", "The crystal lies 39 meV per atom above another structure of this formula, one from Alexandria in space group R-3c."]}, "run_times": {"this_property": ["Our DFT code, r²SCAN single point with Bader charges (10 atoms, 648 k-points): 53 s on 4 vCPUs (Intel Xeon)."]}}